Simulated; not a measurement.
{"fragment": "SiCl2", "formula": "SiCl2", "covered_by": "Si*, 20 in the cell, or 14.8 a nm²", "face": "Mo₃Si(110)", "about": "Part of a network of reactions for the thermal atomic layer deposition of Mo3Si on itself. The slab was cut from the crystal at rev-vdW-DF2's lattice (a = 4.891 Å), and is 6.7 Å thick, with its lowest 44% of atoms held and Si outermost. In rev-vdW-DF2 it had the lowest surface energy of 15 endings of 5 low-index faces that aren't polar, each in its smallest cell, at chemical potentials midway between those of the film's equilibria with its two neighbouring solids. In rev-vdW-DF2's tests of this slab with Cl, CO and an adatom, a finer k-mesh than the energies' moved an energy of adsorption by up to 0.008 eV (0.5%), a wider cell (where the site was the same) by 0.005 eV (0.3%), and more held layers by 0.05 eV (3.1%), where the percentages are of those energies' mean size.", "method": "Plane-wave PAW DFT in our DFT code. rev-vdW-DF2 made the structures and vibrations, from starts that learned potentials proposed, and r²SCAN+rVV10, optB88-vdW and RPBE are single points on those structures. optB88-vdW is close kin to rev-vdW-DF2, so their agreement shows little. RPBE has no dispersion, so it binds large fragments too weakly, to the slab and to each other. A star marks what is adsorbed. Energies are electronic, with no zero-point energy unless they say so. PET-MAD ran with D3 dispersion. The slab is Mo48Si24, with its lowest 32 atoms held, in a cell of 1.35 nm² by 25 Å, with a dipole correction. Its k-mesh is 2×2 shifted for structures and 3×3 shifted for energies, which are extrapolated from a Gaussian smearing of 0.2 eV. Each energy had a search for lower electronic states. rev-vdW-DF2's also tested for a magnet, and the other methods have spin only where it found one. In a bond or a structure the slab's atoms are marked (s) and the layer's (l), and z is from the slab's highest atom under the layer alone. Atoms count as bonded within 1.22 times the sum of their covalent radii plus 0.1 Å, and hollows of different stacking aren't told apart. Wavenumbers are with the slab held still, so by the reduced mass the stretch of a bond to one of its atoms is too low, by up to about half where that atom is much the lighter. The layer is held still too, so the stretch of a heavy atom's bond to one of its light atoms can be several times too low. The layer serves as the surface. Its atoms stay near their places in the lowest arrangement found in which all touch the slab, and none of the slab's moves by over about 1.8 Å. Each energy is taken against that layer alone. Whatever the equation names is added to the whole layer. Whether such a layer would form, or last at a process's temperature, isn't tested here.", "the_layer_alone_in_rev-vdW-DF2": {"copies_by_their_bonds": {"Si to 3 Mo and 2 Si": 8, "Si to 2 Mo and 1 Si": 4, "Si to 1 Mo and 1 Si": 4, "Si to 2 Mo and 2 Si": 2, "Si to 1 Mo": 2}, "contacts_of_bonding_length_between_copies": {"Si–Si": 27}}, "known_errors": ["Against 9 binding energies of H, O and small molecules on Ru, Rh and Ir, derived from measurements, the mean absolute error was 0.33 eV (29% of the mean size) in rev-vdW-DF2, 0.49 (43%) in r²SCAN+rVV10, 0.33 (29%) in optB88-vdW and 0.29 (25%) in RPBE. In rev-vdW-DF2, all of them were too strong. RPBE's error is mostly that of NH₃ and two alkanes, which it binds too weakly or not at all. In rev-vdW-DF2, 7 differences between them of over 0.2 eV (0.61 on average) were 25% off, and 100% had the right sign. So rev-vdW-DF2 missed our pass mark (0.2 eV and 25%, with differences under 50% off and 85% right in sign). Trends between faces are barely tested. No measured case had a halogen, a precursor or a large ligand, or was on Mo or a compound.", "That check is of clean faces. Among spectators only two values were checked, water's binding among O on Ru and CO's barrier to burning among O on Rh (with 0.44 of a layer, against the measured 0.5), and the mean absolute error was 0.18 eV (20% of the mean size) in rev-vdW-DF2, 0.33 (37%) in r²SCAN+rVV10, 0.18 (21%) in optB88-vdW and 0.27 (30%) in RPBE. These are too few for a pass.", "A lower arrangement may exist. A fragment that is no step's reactant has seldom had such a start.", "Of 161 random states and tops on covered faces, a search twice as long from another seed found one lower by over 0.1 eV for 29 (18%), by 1.12 eV at most, and only a higher one for 25. It found one for 1 of the 2 that had none.", "In 14 random cases with no spin in the narrower cells, VASP's r²SCAN+rVV10 gave the saddles' heights over their two ends within 0.008 eV of this program's on average (1.0% of their mean size), and 0.04 eV at worst."], "search": "The learned potential PET-MAD relaxed 112 starts, and then 64 changes to the lowest. Another learned potential relaxed the lowest again, with more starts. DFT relaxed 5 of the proposed structures.", "reaction": "SiCl2(g) → SiCl2*", "its_energy_eV": {"covered": {"rev-vdW-DF2": -1.87, "r²SCAN+rVV10": -2.22, "optB88-vdW": -1.85, "RPBE": -1.06, "range": "1.16 eV, 66% of their mean size (0.37 eV without RPBE)", "signs": "agree"}, "clean": {"rev-vdW-DF2": -2.38, "r²SCAN+rVV10": -2.67, "optB88-vdW": -2.33, "RPBE": -1.65}}, "rise_from_the_clean_face_eV": {"rev-vdW-DF2": 0.5, "r²SCAN+rVV10": 0.45, "optB88-vdW": 0.48, "RPBE": 0.59, "range": "0.14 eV, 28% of their mean size (0.05 eV without RPBE)", "signs": "agree"}, "in_rev-vdW-DF2": {"bonded": "Si to 3 Si", "bonded_on_the_clean_face": "Cl to 1 Mo; Si to 2 Mo and 1 Si", "bonds_to_the_slab_Å": {"Si2–Si(l)": [2.38, 2.4, 2.69]}, "own_bonds_Å": {"Cl1–Si2": 2.09, "Si2–Cl3": 2.12}, "bader_charge_e": -0.2, "bader_charges_e": {"Cl1": -0.74, "Si2": 1.27, "Cl3": -0.73}, "work_function_eV": {"the_layer_alone": 4.7, "with_it": 4.96}, "wavenumbers_cm-1": "49 62 76 120 133 218 296 442 496", "structure_Å": "Cl1 0.00 0.00 4.13; Si2 -1.66 0.03 2.87; Cl3 -3.17 0.76 4.16; Si(l) -1.92 1.43 0.94; Si(l) -2.60 -1.88 1.81; Si(l) -0.21 -0.90 0.80"}, "doubts": ["Some of these results are doubtful; see the notes after them."], "notes_on_the_results": {"doubts": ["In rev-vdW-DF2 1 of 5 starts of SiCl2* didn't stay as they were. The lowest of those moved an atom of the surface by 1.7 Å, 0.09 eV below the given state, which may be short-lived."]}, "run_times": ["a search for a fragment's layers with the learned potential PET-MAD (104 atoms): 2,033 s on 16 vCPUs (AMD EPYC).", "anneals by molecular dynamics, and relaxations with a learned potential, and not DFT (92 atoms): 119 s on one shared H100.", "relaxations with a learned potential, and not DFT, 2 runs (92 to 95 atoms): 2 to 9 s each on one shared H100.", "rev-vdW-DF2 relaxation of a slab in our DFT code, 10 runs (92 to 95 atoms): 88 to 334 s each on 16 vCPUs (AMD EPYC, Intel Xeon).", "rev-vdW-DF2 single point on a slab in our DFT code, with a search for lower electronic states, 5 runs (92 to 95 atoms): 17 to 721 s each on 16 vCPUs (AMD EPYC, Intel Xeon).", "a search for a fragment's poses with the learned potential PET-MAD (95 atoms): 699 s on 16 vCPUs (Intel Xeon).", "r²SCAN+rVV10 single point on a slab in our DFT code, with a search for lower electronic states, 2 runs (92 to 95 atoms): 210 to 228 s each on 16 vCPUs (Intel Xeon).", "optB88-vdW single point on a slab in our DFT code, with a search for lower electronic states, 2 runs (92 to 95 atoms): 67 to 145 s each on 16 vCPUs (AMD EPYC, Intel Xeon).", "RPBE single point on a slab in our DFT code, with a search for lower electronic states, 2 runs (92 to 95 atoms): 45 to 129 s each on 16 vCPUs (AMD EPYC, Intel Xeon).", "rev-vdW-DF2 force constants of an adsorbate by finite differences in our DFT code (95 atoms): 261 s on 16 vCPUs (AMD EPYC)."]}